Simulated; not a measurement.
{"formula": "CdAs2", "space_group": "I4_122", "property": "core-level shift in X-ray photoemission", "of": {"line": "As 3d", "reference": "arsenic, in space group 166"}, "method": {"name": "r²SCAN without spin–orbit coupling, with a core electron taken out of one atom in a supercell of 24 atoms, and the valence electrons relaxed (ΔSCF). Our own script subtracts the reference crystal's result", "program": "VASP 6.6.1, with our DFT code and pydefect 0.10.1 for a charged supercell's images", "known_error": "In our tests on 31 lines of mostly covalent crystals with a gap and no oxygen or halogen, it missed the measured shifts by 0.3 eV on average, usually too high, and by about 0.9 in diamond, AlN and ZnS, while in ionic oxides most shifts were about 1 eV too high."}, "notes": ["The hole leaves the supercell charged. The screening part includes a correction of +0.20 eV for its periodic images, with the electrons' permittivity of 11.7 to 14.0 that our DFT code gives in r²SCAN.", "Counted from the valence band's top, as the known error's measurements of such crystals are too, a shift tells as much of that top as of the atom's charge. Counted from the Fermi level, as most spectra are, the line would lie higher by up to that top's real distance from the conduction band. The top is r²SCAN's, whose error differs between kinds of state, so a small shift between two crystals with unlike tops may be the functional's.", "A positive shift is a higher binding energy than the reference's. The initial-state part is from the level's depth in the ground state, and the screening part is positive where the hole is screened less well than in the reference. Satellites, vibrations and surfaces are left out.", "The level's depth is from the crystal's own cell, and the screening part from two runs of the supercell with the same settings, with the hole and without. There the hole's atom is a species of its own, and the others may have softer PAW files.", "The reference was calculated at its measured structure."], "caution": "Some of these results are doubtful; see the notes after them.", "values": {"binding_energy_from_the_valence_band_top_eV": 40.5, "binding_energy_shift_eV": -1.2, "initial_state_part_eV": -1.36, "screening_part_eV": 0.16, "counted_from": "the valence band's top", "reference_counted_from": "the Fermi level"}, "structure": {"cell": {"a": 7.981, "c": 4.691}, "sites": [["Cd", "4a", 0, 0, 0], ["As", "8f", 0.4396, 0.25, 0.125]], "relaxed_in": "r²SCAN+rVV10", "starting_structure": "a calculated one from the Materials Project"}, "ground_state": {"method": "r²SCAN+rVV10", "program": "our DFT code", "energy_above_hull_meV_per_atom": 0, "magnetic_order": "none"}, "notes_on_the_results": {"notes": ["In the supercell of the reference, arsenic, the hole raises the Fermi level by 0.2 eV, so these energies may all be too low by up to that much.", "The remaining notes are on the crystal's structure and ground state.", "At its size, the gap in r²SCAN+rVV10 is typically 20 to 40% too narrow, by our tests, and can be under half the real one."]}, "run_times": {"this_property": ["Our DFT code, r²SCAN DFPT permittivity and Born charges with their ground state (6 atoms, 256 k-points, 11×11×11 k-mesh for the density and further k-points of its own for the field's response): 53 s on 16 vCPUs (AMD EPYC).", "pydefect, image-charge correction: 2 s on 4 vCPUs (AMD EPYC).", "Its runs, timed or not, include those on its reference."]}}